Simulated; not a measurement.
{"formula": "Na3PO4·3H2O", "space_group": "R3", "property": "refractive index and optical absorption", "method": {"name": "r²SCAN by independent particles, moved to HSE06's gap, without excitons, local fields, phonons or spin–orbit coupling", "program": "dft", "known_error": "In our tests on 54 crystals with direct gaps over 1.2 eV, it missed the refractive index measured below the gap by 3% on average, while Abbe numbers were about a quarter too high, and absorption near the edge was often only half the measured."}, "notes": ["The onsets share the error of HSE06's gap. In our tests on 19 crystals other than halides to which it gave over 6 eV, HSE06 missed the measured gap, mostly an edge of absorption, by 0.65 eV on average, and was usually too narrow.", "The remaining notes are on the crystal's structure and ground state.", "The gap in r²SCAN is typically 20 to 30% too narrow, by our tests."], "structure": {"cell": {"a": 8.316, "c": 7.569}, "sites": [["Na", "9b", 0.0162, 0.2291, 0], ["H", "9b", 0.0266, 0.6835, 0.1998], ["H", "9b", 0.0356, 0.8404, 0.3175], ["P", "3a", 0, 0, 0.5999], ["O", "3a", 0, 0, 0.8024], ["O", "9b", 0.0783, 0.1999, 0.5248], ["O", "9b", 0.1249, 0.6846, 0.8716]], "relaxed_in": "r²SCAN", "starting_structure": "a guess, made by putting other elements into another crystal's structure, and relaxing or resizing it with learned potentials"}, "values": {"refractive_index_at_long_wavelengths": 1.52, "electronic_permittivity": 2.3, "refractive_index_at_589_nm": 1.53, "refractive_index_at_589_nm_by_polarisation": {"across c": 1.52, "along c": 1.54}, "birefringence_at_long_wavelengths": 0.018, "birefringence_at_589_nm": 0.019, "abbe_number": 80, "onset_of_direct_absorption_at_1_per_μm_eV": 7.75, "onset_above_band_gap_eV": 1.15, "onset_of_direct_absorption_at_10_per_μm_eV": 8.2, "direct_absorption_at_589_nm_per_μm": 0, "efficiency_of_an_ideal_solar_cell_0.5_μm_thick_by_direct_absorption_percent": 0.0}, "ground_state": {"method": "r²SCAN", "program": "dft", "energy_above_hull_meV_per_atom": 0, "magnetic_order": "none"}, "notes_on_the_results": {"notes": ["Every transition is moved up by 1.14 eV, which makes the least direct gap 6.78 eV, as in HSE06. The band gap in HSE06 is 6.59 eV, and without phonons nothing is absorbed between the two.", "The transition across r²SCAN's least direct gap, at Γ, is weak: its Kane energy 2|p|²/m is 0.03 eV, as a mean over polarisations (0.05 across c and 0.00 along c). That is summed over the 2 transitions within about 0.03 eV of the lowest. The first transition at that point whose mean Kane energy is 1 eV or more lies 1.00 eV higher.", "Direct absorption that is under 1 per μm, but can still matter in a thick piece, begins at the least direct gap of 6.78 eV.", "The polarisations' onsets lie close together: their spread, from where one reaches 1 per μm to where all do, is 0.04 eV.", "Up to 14 eV, the mean ε₂, smoothed by 0.1 eV, has peaks of 2.0 at 11.6 eV and 2.2 at 13.1 eV."]}, "run_times": {"this_property": ["HSE06 single point with band energies (17 atoms, 54 k-points, bands at 2 k-points): 11 s on 16 vCPUs (Intel Xeon).", "r²SCAN single point with independent-particle optics (17 atoms, 5×5×5 k-mesh, 82 bands, k·p interpolation between the k-points): 44 s on 4 vCPUs (Intel Xeon).", "r²SCAN single point with independent-particle optics (17 atoms, 5×5×5 k-mesh, 1 k-point for the optics, 29 empty bands): 25 s on 4 vCPUs (Intel Xeon).", "Together these used 7.5 vCPU-minutes."]}}